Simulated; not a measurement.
{"formula": "CdSnP2", "space_group": "I-42d", "property": "formation and cohesive energy", "units": {"formation energy": "eV per atom", "cohesive energy": "eV per atom"}, "notes": ["These energies are for 0 K, without zero-point motion, and without spin–orbit coupling unless their method names it.", "The starting structure is a calculated one from the Materials Project, with 8 atoms in the primitive cell.", "A method without structure_from relaxed the crystal itself. Its time sums all of its runs on this crystal, with any search of magnetic orders. A method with structure_from starts from that ground state, whose runs its time leaves out, and so does one with relaxed_again_from, which then relaxes the crystal by its own method. Runs on elements and free atoms, which many crystals share, are mostly left out too. Machines differ, so like runs' times can differ severalfold. K-points are counted before symmetry."], "calculated": {"the local density approximation": [{"method": "LDA", "program": "our DFT code", "notes": ["Its PAW files were made for PBE, and in tests two programs' LDA formation energies typically differed by 0.01 eV per atom, and by 0.02 in oxides."], "values": {"formation energy": -0.083}, "vCPU_hours": 0.09, "longest_run": "Our DFT code, LDA single point with band energies (8 atoms, 147 k-points, bands at 70 k-points): 23 s on 4 vCPUs (AMD EPYC)"}], "GGAs": [{"method": "AM05", "program": "VASP 6.6.1", "values": {"formation energy": -0.102}}, {"method": "BLYP", "program": "our DFT code", "values": {"formation energy": -0.145}, "vCPU_hours": 0.21, "longest_run": "Our DFT code, BLYP single point with band energies (8 atoms, 200 k-points, bands at 303 k-points): 20 s on 16 vCPUs (Intel Xeon)"}, {"method": "PBE", "program": "VASP 6.6.1", "values": {"formation energy": -0.123}}, {"method": "PBE", "program": "our DFT code", "values": {"formation energy": -0.125}, "vCPU_hours": 0.076, "longest_run": "Our DFT code, PBE relaxation (8 atoms, 5×5×5 k-mesh, 4 steps): 17 s on 4 vCPUs (AMD EPYC)"}, {"method": "PBEsol", "program": "our DFT code", "values": {"formation energy": -0.089}, "vCPU_hours": 0.068, "longest_run": "Our DFT code, PBEsol relaxation (8 atoms, 5×5×5 k-mesh, 4 steps): 14 s on 4 vCPUs (AMD EPYC)"}, {"method": "PBEsol", "program": "VASP 6.6.1", "values": {"formation energy": -0.086}}, {"method": "revPBE", "program": "our DFT code", "values": {"formation energy": -0.125}, "vCPU_hours": 0.073, "longest_run": "Our DFT code, revPBE relaxation (8 atoms, 5×5×5 k-mesh, 5 steps): 17 s on 4 vCPUs (AMD EPYC)"}, {"method": "RPBE", "program": "our DFT code", "values": {"formation energy": -0.126}, "vCPU_hours": 0.078, "longest_run": "Our DFT code, RPBE relaxation (8 atoms, 5×5×5 k-mesh, 5 steps): 22 s on 4 vCPUs (AMD EPYC)"}], "GGAs with dispersion forces": [{"method": "BEEF-vdW", "program": "VASP 6.6.1", "values": {"formation energy": -0.117}}, {"method": "optB86b-vdW", "program": "VASP 6.6.1", "values": {"formation energy": -0.087}}, {"method": "optB88-vdW", "program": "VASP 6.6.1", "values": {"formation energy": -0.112}}, {"method": "PBE+D3", "program": "our DFT code", "values": {"formation energy": -0.074}, "vCPU_hours": 0.057, "longest_run": "Our DFT code, PBE+D3 single point with band energies (8 atoms, 147 k-points, bands at 70 k-points): 14 s on 4 vCPUs (AMD EPYC)"}, {"method": "rev-vdW-DF2", "program": "VASP 6.6.1", "values": {"formation energy": -0.093}}, {"method": "revPBE+D3", "program": "our DFT code", "values": {"formation energy": -0.016}, "vCPU_hours": 0.061, "longest_run": "Our DFT code, revPBE+D3 relaxation (8 atoms, 5×5×5 k-mesh, 4 steps): 17 s on 4 vCPUs (AMD EPYC)"}, {"method": "rVV10", "program": "VASP 6.6.1", "values": {"formation energy": -0.109}}, {"method": "vdW-DF-cx", "program": "VASP 6.6.1", "values": {"formation energy": -0.063}}, {"method": "vdW-DF2", "program": "VASP 6.6.1", "values": {"formation energy": -0.115}}, {"method": "vdW-DF3-opt2", "program": "VASP 6.6.1", "values": {"formation energy": -0.085}}], "meta-GGAs": [{"method": "LAK", "program": "VASP 6.6.1", "values": {"formation energy": -0.216}}, {"method": "MS2", "program": "VASP 6.6.1", "values": {"formation energy": -0.077}, "notes_on_the_results": {"notes": ["Its formation energy is from hcp Cd (space group P6_3/mmc), white Sn (space group I4_1/amd; MS2 puts this form 43 meV per atom lower than grey Sn) and black P (space group Cmce; measured enthalpies usually start from red P or else from white P, which lies higher)."]}}, {"method": "OFR2", "program": "VASP 6.6.1", "notes": ["In our tests this functional took one or more elements, which it isn't run on, to energies that seem too low by over 0.1 eV per atom. A compound could do the same."], "values": {"formation energy": -0.145}}, {"method": "r²SCAN", "program": "our DFT code", "values": {"formation energy": -0.179, "cohesive energy": 2.95}, "vCPU_hours": 0.11, "longest_run": "Our DFT code, r²SCAN relaxation (8 atoms, 5×5×5 k-mesh, 4 steps): 35 s on 4 vCPUs (Intel Xeon)"}, {"method": "r²SCAN", "program": "VASP 6.6.1", "values": {"formation energy": -0.178, "cohesive energy": 2.95}}, {"method": "r²SCAN", "program": "ABINIT 10.8.3", "values": {"formation energy": -0.182}}, {"method": "r²SCAN+D3", "program": "our DFT code", "values": {"formation energy": -0.168}, "vCPU_hours": 0.096, "longest_run": "Our DFT code, r²SCAN+D3 relaxation (8 atoms, 5×5×5 k-mesh, 4 steps): 21 s on 4 vCPUs (AMD EPYC)"}, {"method": "r²SCAN+D4", "program": "our DFT code", "values": {"formation energy": -0.174}, "vCPU_hours": 0.086, "longest_run": "Our DFT code, r²SCAN+D4 single point (8 atoms, 75 k-points, spin-polarised): 20 s on 4 vCPUs (AMD EPYC)"}, {"method": "r²SCAN+rVV10", "program": "our DFT code", "values": {"formation energy": -0.164, "cohesive energy": 3.14}, "vCPU_hours": 0.24, "longest_run": "Our DFT code, r²SCAN+rVV10 relaxation (8 atoms, 5×5×5 k-mesh, 4 steps): 66 s on 4 vCPUs (Intel Xeon)"}, {"method": "SCAN", "program": "VASP 6.6.1", "values": {"formation energy": -0.136}}, {"method": "r²SCAN+rVV10, corrected for spin–orbit coupling", "program": "our DFT code", "structure_from": "r²SCAN+rVV10", "spin_orbit_shift_from": {"formation energy": "r²SCAN+rVV10+SOC in our DFT code"}, "values": {"formation energy": -0.162}, "vCPU_hours": 0.084, "longest_run": "Our DFT code, r²SCAN+rVV10+SOC single point with band energies (8 atoms, 75 k-points, bands at 9 k-points): 19 s on 16 vCPUs (Intel Xeon)"}, {"method": "r²SCAN, corrected for spin–orbit coupling", "program": "our DFT code", "structure_from": "r²SCAN", "spin_orbit_shift_from": {"formation energy": "r²SCAN+SOC in our DFT code"}, "values": {"formation energy": -0.177}, "vCPU_hours": 0.038, "longest_run": "Our DFT code, r²SCAN+SOC single point with band energies (8 atoms, 75 k-points, bands at 9 k-points): 34 s on 4 vCPUs (AMD EPYC)"}], "hybrid functionals": [{"method": "B3LYP", "program": "our DFT code", "values": {"formation energy": -0.189}, "vCPU_hours": 0.7, "longest_run": "Our DFT code, B3LYP relaxation (8 atoms, 75 k-points, 4 steps): 1.7 min on 16 vCPUs (AMD EPYC)"}, {"method": "HSE06", "program": "our DFT code", "values": {"formation energy": -0.165}, "vCPU_hours": 0.64, "longest_run": "Our DFT code, HSE06 relaxation (8 atoms, 75 k-points, 4 steps): 95 s on 16 vCPUs (AMD EPYC)"}, {"method": "HSE06", "program": "VASP 6.6.1", "values": {"formation energy": -0.165}}, {"method": "HSE06+D3", "program": "our DFT code", "values": {"formation energy": -0.132}, "vCPU_hours": 0.99, "longest_run": "Our DFT code, HSE06+D3 relaxation (8 atoms, 75 k-points, 4 steps): 2.5 min on 16 vCPUs (AMD EPYC)"}, {"method": "HSEsol", "program": "our DFT code", "values": {"formation energy": -0.146}, "vCPU_hours": 0.63, "longest_run": "Our DFT code, HSEsol relaxation (8 atoms, 75 k-points, 4 steps): 90 s on 16 vCPUs (AMD EPYC)"}, {"method": "PBE0", "program": "our DFT code", "values": {"formation energy": -0.171}, "vCPU_hours": 1.2, "longest_run": "Our DFT code, PBE0 relaxation (8 atoms, 75 k-points, 4 steps): 3.0 min on 16 vCPUs (Intel Xeon)"}, {"method": "r²SCAN0", "program": "our DFT code", "values": {"formation energy": -0.202}, "vCPU_hours": 0.67, "longest_run": "Our DFT code, r²SCAN0 relaxation (8 atoms, 75 k-points, 4 steps): 1.8 min on 16 vCPUs (AMD EPYC)"}, {"method": "r²SCANh", "program": "our DFT code", "values": {"formation energy": -0.189}, "vCPU_hours": 0.65, "longest_run": "Our DFT code, r²SCANh relaxation (8 atoms, 75 k-points, 4 steps): 1.7 min on 16 vCPUs (AMD EPYC)"}, {"method": "HSE06, corrected for spin–orbit coupling", "program": "our DFT code", "structure_from": "HSE06", "spin_orbit_shift_from": {"formation energy": "r²SCAN+SOC in our DFT code"}, "values": {"formation energy": -0.163}, "vCPU_hours": 0.2, "longest_run": "Our DFT code, HSE06+SOC single point (8 atoms, 16 k-points): 37 s on 16 vCPUs (AMD EPYC)"}]}, "without_a_value": [{"methods": ["revTPSS in VASP"], "why": "Our set-up doesn't run it."}, {"methods": ["r²SCAN-L in VASP"], "why": "Our set-up doesn't run it."}], "notes_on_the_results": {"notes_on_several_methods": [{"methods": ["OFR2", "r²SCAN in our DFT code", "r²SCAN+rVV10", "r²SCAN+rVV10, corrected for spin–orbit coupling", "r²SCAN, corrected for spin–orbit coupling", "B3LYP", "HSE06 in our DFT code", "HSEsol", "PBE0", "r²SCAN0", "r²SCANh", "HSE06, corrected for spin–orbit coupling"], "note": "Its formation energy is from hcp Cd (space group P6_3/mmc), grey Sn (space group Fd-3m) and black P (space group Cmce; measured enthalpies usually start from red P or else from white P, which lies higher)."}]}}